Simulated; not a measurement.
{"property": "XPS core-level shifts at a defect", "host": "tetragonal SrTiO₃", "formula": "SrTiO3", "space_group": "I4/mcm", "defect": "Ni on a site of Ti", "symbol": "Ni_Ti(0)", "charge": 0, "series": ["Core-level shifts of the host's atoms around a guest on a site of Ti in tetragonal SrTiO₃"], "method": "Every value is calculated by DFT, and not measured, in the plane-wave PAW program VASP 6.6.1. The cell has 130 sites, on a lattice from r²SCAN in our DFT code, with one mean-value k-point, a cutoff of 410 eV, a finer grid for the density than usual and the PAW files Ni, O, Sr_sv and Ti_sv. The start is the lowest state of this charge in an earlier search of many sites, shapes and spins, in r²SCAN and HSE06. Its relaxation is in the meta-GGA r²SCAN, as a closed shell. That state's bonds, charges and core levels are used to choose at most three atoms, within 5.5 Å of the defect. On that structure, r²SCAN, the screened hybrid HSE06 and the GGA PBEsol give each one's binding energy as the difference of two total energies (ΔSCF), without and with a whole core hole. Its electron leaves the cell, the valence electrons relax, and the atoms and the other core electrons are held. The hole has no spin, and there is no spin–orbit coupling. Such an energy holds a constant of the PAW file, so only its shift is given, from a reference in the same supercell. Our own code aligns each cell with the perfect one by its far atoms' core levels, and takes out the potential of a charged defect's images, as Kumagai and Oba's point charges (Phys. Rev. B 89, 195205) in the crystal's calculated static permittivity. Bader charges are from critic2, with the smooth valence density summed in the whole density's basins, so they can differ from all-electron ones. The warm-ups start from neutral atoms' density, which in a charged cell draws a harmless warning from VASP's mixer (BRMIX).", "definitions": "A positive shift is to a higher binding energy. It's that between two peaks of one sample, with one Fermi level, in the limit of few defects. A defect that moves the Fermi level also moves all the peaks together, which isn't counted. A charged defect's own potential is counted, with no screening by free carriers or by a nearby defect of the other sign. The initial-state part is from the Kohn–Sham core level in the ground state, and the screening part is the rest, which is negative where the electrons screen the hole better than at the reference. The final state is the one that an SCF with a closed shell reached, and there are no satellites, widths or intensities. Few atoms lie beside a dilute defect, so a shift doesn't show that its peak could be seen. A small v is a vacancy.", "lab_check": "This method missed its lab check, whose mark was a mean miss of 25%. On 36 shifts of a host's atom with one or two known bonds changed, r²SCAN's mean miss was 0.63 eV, or 56% of the measured shifts' mean size (59% in HSE06 and 52% in PBEsol). Of the 34 that were measured at 0.3 eV or more, it gave 33 the right sign and 1 almost no shift, but it gave the smaller shift of Si–H in silicon the wrong sign. All are lines of O, C, Si, Ge or As, so no metal's line was checked, and none was measured at a lone defect in a bulk crystal. They are of the same bond at a surface, at an interface or in a film, where its strain, screening and charge differ. Our shift was too large in 13 of the 14 where our defect was charged (mostly O–H), and too small in 15 of the 22 where it was neutral. On 6 shifts between two forms of a guest, mostly in heavily doped or implanted samples, r²SCAN's mean miss was 2.55 eV (89%), with every sign right. Most of that miss is from two shifts in SiO₂ between forms of opposite charge, which it made about 2.5 times too large.", "known_error": "In our tests in r²SCAN, a cell about twice as large moved 35 shifts at 16 charged defects by a mean 0.02 eV (1.5% of their mean size) and at most 0.08, and 12 shifts at 6 neutral ones by a mean 0.04 eV (6%) and at most 0.15, at a deep defect in silicon. A cutoff of 600 eV with harder PAW files for the light elements moved 20 shifts by a mean 0.01 eV (0.7%). Like atoms' core levels in the perfect cells differ by up to 0.04 eV, and mostly by under 0.01, so a shift of under 0.1 eV means little. Searching 47 defects again, with three times the random moves, found a state that was over 0.1 eV lower at 5 of their 154 stable charges (3%), all in oxides.", "notes": ["Ni's own line isn't given, as this defect is the reference for Ni's other forms in this crystal."], "lines": [{"line": "O 1s", "atom": "O6", "which": "the O whose bonds the defect changes most, or one of several such, which is on or near a site of its own, 1.9 Å from the nearest part of the defect", "neighbours_in_r²SCAN": "1 Ni at 1.91 Å, 1 Ti at 1.97 Å and 4 Sr at 2.67 to 2.77 Å", "Bader_charge_in_r²SCAN_e": -1.2, "against": "the line of O on the same kind of site in the perfect crystal", "shift_eV": {"r²SCAN": -0.02, "HSE06": -0.02, "PBEsol": 0.03}, "shift_from_the_mean_line_of_all_its_sites_eV": {"r²SCAN": -0.03, "HSE06": -0.03, "PBEsol": 0.02}, "agreement_between_methods": "The three methods agree that it's within 0.1 eV of zero. They span 0.05 eV.", "parts_in_r²SCAN_eV": {"initial_state": 0.3, "screening": -0.32}, "alignment_and_images_included_in_r²SCAN_eV": -0.05, "reference_sites_in_r²SCAN": [{"is_this_atom's": true, "share": 0.67, "neighbours": "2 Ti at 1.96 Å and 4 Sr at 2.67 to 2.85 Å", "Bader_charge_e": -1.31, "shift_from_the_mean_eV": 0.0}, {"share": 0.33, "neighbours": "2 Ti at 1.96 Å and 4 Sr at 2.76 Å", "Bader_charge_e": -1.31, "shift_from_the_mean_eV": 0.01}]}, {"line": "Sr 3d", "atom": "Sr14", "which": "of the Sr at and around the defect, the one with the largest initial-state shift, which is on or near a site of its own, 3.3 Å from the nearest part of the defect", "neighbours_in_r²SCAN": "12 O at 2.68 to 2.87 Å and 1 Ni at 3.33 Å", "Bader_charge_in_r²SCAN_e": 1.63, "against": "the line of Sr in the perfect crystal", "shift_eV": {"r²SCAN": -0.08, "HSE06": -0.06, "PBEsol": -0.08}, "agreement_between_methods": "The three methods agree that it's within 0.1 eV of zero. They span 0.02 eV.", "parts_in_r²SCAN_eV": {"initial_state": -0.07, "screening": -0.01}, "alignment_and_images_included_in_r²SCAN_eV": -0.05, "reference_sites_in_r²SCAN": [{"neighbours": "12 O at 2.67 to 2.85 Å", "Bader_charge_e": 1.63}]}], "structure_in_r²SCAN": {"shape": "One Ni lies on a 6-fold site of Ti, with 6 O at 1.89 to 1.91 Å.", "largest_force_eV_per_Å": 0.03, "nearest_and_most_shifted_atoms": {"columns": "atom, x, y and z (Å from the defect's middle), Bader charge (e), and initial-state shift (eV; O 1s, Sr 3d and Ti 2p) from its own site in the perfect crystal, or for one of the defect's own atoms from its reference", "rows": ["Ni1 0.000 0.000 0.000 +1.48 –", "O2 -1.369 -1.308 -0.032 -1.20 +0.24", "O3 -0.001 -0.031 1.896 -1.20 +0.21", "O4 -1.309 1.373 0.019 -1.20 +0.26", "O5 1.319 -1.374 -0.025 -1.20 +0.29", "O6 1.381 1.315 0.023 -1.20 +0.30", "O7 0.007 0.032 -1.913 -1.20 +0.29", "Sr8 2.706 -0.001 -1.913 +1.63 -0.04", "Sr9 -0.015 -2.719 -1.903 +1.63 -0.05", "Sr10 2.695 -0.002 1.942 +1.63 -0.06", "Sr11 -0.018 2.718 -1.912 +1.63 -0.06", "Sr12 -2.726 -0.003 -1.904 +1.63 -0.06", "Sr13 -0.019 2.704 1.936 +1.63 -0.06", "Sr14 -0.016 -2.711 1.937 +1.63 -0.07", "Sr15 -2.715 -0.006 1.932 +1.63 -0.07", "Ti16 2.730 2.756 0.019 +2.29 +0.04"]}, "primitive_cell_Å": ["-5.5178 0.0000 0.0000", "0.0000 -5.5178 0.0000", "2.7589 2.7589 3.9129"], "supercell_matrix": [[-2, 1, 0], [-1, -1, 1], [2, 1, 3]], "nearest_image_Å": 12.3}, "run_times": ["r²SCAN relaxation in VASP, with core levels and a triplet's single point (130 atoms): 2,087 s on 16 vCPUs (AMD EPYC).", "r²SCAN relaxation of the perfect cell in VASP, with core levels (130 atoms): 394 s on 16 vCPUs (AMD EPYC).", "r²SCAN single point in VASP, and its Bader charges in critic2, 2 runs (130 atoms): 337 to 1,107 s each on 16 vCPUs (Intel Xeon).", "r²SCAN single points without a core hole and with each, in VASP, from a semilocal warm-up, 3 runs (130 atoms): 445 to 2,172 s each on 16 vCPUs (AMD EPYC).", "HSE06 single point without a core hole, in VASP, from a semilocal warm-up, 2 runs (130 atoms): 1,125 to 1,256 s each on 16 vCPUs (AMD EPYC).", "HSE06 single point with a core hole, in VASP, from a semilocal warm-up, 5 runs (130 atoms): 1,174 to 1,834 s each on 16 vCPUs (AMD EPYC, Intel Xeon).", "PBEsol single points without a core hole and with each, in VASP, from a semilocal warm-up, 3 runs (130 atoms): 249 to 855 s each on 16 vCPUs (AMD EPYC).", "PBEsol single point without a core hole, in VASP, from a semilocal warm-up (130 atoms): 111 s on 16 vCPUs (AMD EPYC)."]}